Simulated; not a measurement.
{"formula": "Cu2HfAl", "space_group": "P6_3/mmc", "property": "relaxed structure and formation energy", "method": {"name": "r²SCAN", "program": "dft", "known_error": "On alloys and other crystals with few anions or none in our tests, it missed measured formation enthalpies by 0.05 eV per atom and volumes by 1.5% on average. Its competing phases and elements may have used any of our builds. Put on one zero, their energies agreed within 0.13 meV per atom in nine of ten, but about one magnetic run in fifty ended in another state."}, "notes": ["A learned potential took the relaxation's first steps, and DFT finished it. No distortion of lower symmetry was looked for, except any that an order of spins or orbitals brings, so the crystal may be unstable against one.", "The values with spin–orbit coupling rest on a further run, with no atom moved. All the others leave it out.", "The hull is built from a list of measured and predicted phases of these elements, in the same method. Most of those were relaxed by a learned potential and then loosely by DFT, which in a few left the potential's cell as it was.", "In our tests the cohesive energies of 22 transition metals missed by 0.4 eV per atom on average, and a compound carries its elements' errors in proportion.", "The states at the Fermi level are averaged over about 0.1 eV.", "The formation energy is relative to fcc Cu, hcp Hf and fcc Al."], "values": {"formation_energy_eV_per_atom": -0.361, "energy_above_hull_meV_per_atom": 11, "cohesive_energy_eV_per_atom": 4.8, "band_gap_eV": 0.0, "states_at_fermi_level_per_eV_per_atom": 0.31, "unenhanced_sommerfeld_coefficient_mJ_per_K2_per_mol_of_atoms": 0.73, "density_g_per_cm3": 9.23, "volume_Å3_per_atom": 14.95, "magnetic_order": "none", "formation_energy_with_spin_orbit_eV_per_atom": -0.36, "band_gap_with_spin_orbit_eV": 0.0, "states_at_fermi_level_with_spin_orbit_per_eV_per_atom": 0.31, "dimensions_of_bonding": 3, "is_polar": false, "nearest_neighbours_Å": {"Cu–Al": 2.51, "Cu–Hf": 2.69}, "neighbours": {"Cu": "3 Al at 2.51 Å, 4 Cu (1 at 2.55 and 3 at 2.79 Å) and 4 Hf (1 at 2.69 and 3 at 2.73 Å)", "Hf": "8 Cu (2 at 2.69 and 6 at 2.73 Å) and 6 Al at 3.12 Å", "Al": "6 Cu at 2.51 Å and 6 Hf at 3.12 Å"}, "shortest_distances_of_other_pairs_Å": {"Al–Al": 3.96}, "lowest_mixture_of_other_formulas": [{"formula": "Hf6Cu16Al7", "space_group": "Fm-3m", "share_of_atoms": 0.695, "formation_energy_eV_per_atom": -0.364, "structure_is_by_analogy": true}, {"formula": "HfCuAl", "space_group": "P-62m", "share_of_atoms": 0.247, "formation_energy_eV_per_atom": -0.441, "structure_is_from": "Alexandria"}, {"formula": "Hf7Cu10", "space_group": "Cmce", "share_of_atoms": 0.058, "formation_energy_eV_per_atom": -0.19, "structure_is_from": "the Materials Project"}], "energy_above_that_mixture_meV_per_atom": 11}, "structure": {"cell": {"a": 4.174, "c": 7.926}, "sites": [["Cu", "4f", "1/3", "2/3", 0.589], ["Hf", "2c", "1/3", "2/3", 0.25], ["Al", "2a", 0, 0, 0]], "relaxed_in": "r²SCAN", "before_relaxation": {"source": "a calculated one from the Open Quantum Materials Database", "space_group": "P6_3/mmc", "cell": {"a": 4.2, "c": 7.956}, "sites": [["Cu", "4f", "1/3", "2/3", 0.5898], ["Hf", "2c", "1/3", "2/3", 0.25], ["Al", "2a", 0, 0, 0]]}}, "notes_on_the_results": {"notes": ["Another structure of this formula, one from the Materials Project in space group Fm-3m, lies 3 meV per atom above the crystal, which counts as a tie, and its volume is about 2% smaller.", "No lower state came from starting with parallel or opposed spins."]}, "run_times": {"relaxation_and_ground_state": ["The learned potential PET-MAD, first guess at the structure, which DFT may not use (8 atoms): 14 s on 4 vCPUs (AMD EPYC).", "r²SCAN single point, 9 runs (8 atoms): from 6 s (405 k-points, light settings) to 13 s (405 k-points, spin-polarised, light settings) on 4 vCPUs (Intel Xeon), summing to 84 s.", "r²SCAN single point, 3 runs (16 atoms, spin-polarised, light settings): from 12 s to 16 s (both of those: 250 k-points) on 16 vCPUs (AMD EPYC), summing to 43 s.", "r²SCAN relaxation (8 atoms, 405 k-points, 5 steps): 9 s on 4 vCPUs (Intel Xeon).", "r²SCAN relaxation (8 atoms, 1,008 k-points, 4 steps): 9 s on 16 vCPUs (AMD EPYC).", "r²SCAN single point with band energies (8 atoms, 500 k-points, bands at 168 k-points): 18 s on 4 vCPUs (Intel Xeon).", "r²SCAN single point with density of states (8 atoms, 196 k-points, 1,568-point k-mesh for the density of states): 15 s on 4 vCPUs (Intel Xeon).", "r²SCAN+SOC single point with density of states (8 atoms, 196 k-points, 1,568-point k-mesh for the density of states): 13 s on 16 vCPUs (AMD EPYC).", "Together these used 27 vCPU-minutes."]}}